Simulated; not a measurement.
{"formula": "Tl2Cu2SeS3", "space_group": "C2", "property": "electric field gradients and quadrupole couplings", "method": {"name": "r²SCAN", "program": "dft", "known_error": "In our tests on 74 crystals, 83 quadrupole couplings of various elements lay typically 10% from the measured ones, and within 25% four times in five, though small ones can be far off."}, "notes": ["The gradients are for atoms at rest. Vzz is the tensor's principal value of largest size. A coupling is the size of eQVzz/h, for the isotope's tabulated quadrupole moment Q (Stone, IAEA, INDC(NDS)-0833, 2021). A site's number counts its element's sites in the structure's order.", "Spin–orbit coupling is left out, which can move the gradients at and beside Tl. In our tests it moved some heavy elements' by next to nothing, and Bi's in Bi₂Se₃ by over half.", "We haven't compared a gradient at Tl with measurement, so the known error doesn't cover it.", "The remaining notes are on the crystal's structure and ground state.", "r²SCAN puts Cu's and Ag's filled d levels too high, so such a compound's gap is typically 0.6 to 1.1 eV too narrow, and can close."], "caution": "Some of these results are doubtful; see the notes after them.", "values": {"sites": {"Tl": {"Vzz_1e21_V_per_m2": 3.34, "asymmetry": 0.89}, "Cu": {"Vzz_1e21_V_per_m2": 1.62, "asymmetry": 0.07, "Vzz_axis": "towards a neighbouring Se", "isotope": "63Cu", "quadrupole_coupling_size_MHz": 8.61, "highest_NQR_line_MHz": 4.31}, "Se": {"Vzz_1e21_V_per_m2": -20.5, "asymmetry": 0.34}, "S1": {"Vzz_1e21_V_per_m2": -7.45, "asymmetry": 0.65, "isotope": "33S", "quadrupole_coupling_size_MHz": 12.5, "highest_NQR_line_MHz": 6.68}, "S2": {"Vzz_1e21_V_per_m2": -7.63, "asymmetry": 0.45, "isotope": "33S", "quadrupole_coupling_size_MHz": 12.8, "highest_NQR_line_MHz": 6.62}}}, "structure": {"cell": {"a": 12.723, "b": 5.685, "c": 5.696, "beta": 116.31}, "sites": [["Tl", "4c", 0.1258, 0, 0.8721], ["Cu", "4c", 0.1322, 0.5177, 0.3973], ["Se", "2a", 0, 0.3089, 0], ["S", "2b", 0, 0.7097, 0.5], ["S", "4c", 0.2498, 0.2569, 0.7058]], "relaxed_in": "r²SCAN", "starting_structure": "a calculated one from the Open Quantum Materials Database"}, "ground_state": {"method": "r²SCAN", "program": "dft", "energy_above_hull_meV_per_atom": 17, "magnetic_order": "none"}, "notes_on_the_results": {"notes": ["Among the atoms of Cu, Vzz lies along 2 different directions.", "By Löwdin's projections, Cu's d orbitals hold 9.74 electrons, and dxy + dx²−y² − (dxz + dyz)/2 − dz² is −0.02, with z along the axis of Vzz. These counts move charge from anions to cations, so they compare only between sites with like neighbours, and to about 0.03 electron. A positive imbalance makes Vzz more positive, but uneven p orbitals, which aren't counted, often outweigh it.", "At Tl, Se, S1 and S2, a coarser mesh of k-points may change the gradient by up to a quarter, or by 0.04 × 10²¹ V/m² where it is small.", "Where the asymmetry is near 1, Vzz's sign and axis say little."]}, "run_times": {"this_property": ["r²SCAN single point with electric field gradients, 2 runs (8 atoms): 47 s (1,024 k-points) and 81 s (2,000 k-points) on 16 vCPUs (Intel Xeon).", "r²SCAN single point (8 atoms, 432 k-points): 29 s on 16 vCPUs (Intel Xeon).", "Together these used 42 vCPU-minutes."]}}